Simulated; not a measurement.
{"formula": "AcScGeO5", "space_group": "C2/c", "property": "refractive index and optical absorption", "method": {"name": "r²SCAN by independent particles, moved to HSE06's gap, without excitons, local fields, phonons or spin–orbit coupling", "program": "dft", "known_error": "In our tests on 54 crystals with direct gaps over 1.2 eV, it missed the refractive index measured below the gap by 3% on average, while Abbe numbers were about a quarter too high, and absorption near the edge was often only half the measured."}, "notes": ["The remaining notes are on the crystal's structure and ground state.", "The gap in r²SCAN is typically 20 to 30% too narrow, by our tests."], "structure": {"cell": {"a": 6.94, "b": 9.473, "c": 7.313, "beta": 110.94}, "sites": [["Sc", "4a", 0, 0, 0], ["Ac", "4e", 0, 0.3306, 0.25], ["Ge", "4e", 0, 0.6823, 0.25], ["O", "4e", 0, 0.0804, 0.25], ["O", "8f", 0.1075, 0.2105, 0.6139], ["O", "8f", 0.1758, 0.43, 0.9235]], "relaxed_in": "r²SCAN", "starting_structure": "a calculated one from the Alexandria database"}, "values": {"refractive_index_at_long_wavelengths": 1.89, "electronic_permittivity": 3.56, "refractive_index_at_589_nm": 1.92, "refractive_index_at_589_nm_by_polarisation": {"nearly perpendicular to the bc plane": 1.87, "along b": 1.93, "at 10° from c": 1.95}, "birefringence_at_long_wavelengths": 0.074, "birefringence_at_589_nm": 0.08, "abbe_number": 46, "onset_of_direct_absorption_at_1_per_μm_eV": 5.51, "onset_above_band_gap_eV": 0.17, "onset_of_direct_absorption_at_10_per_μm_eV": 6.55, "direct_absorption_at_589_nm_per_μm": 0, "efficiency_of_an_ideal_solar_cell_0.5_μm_thick_by_direct_absorption_percent": 0.0}, "ground_state": {"method": "r²SCAN", "program": "dft", "energy_above_hull_meV_per_atom": 14, "magnetic_order": "none"}, "notes_on_the_results": {"notes": ["Every transition is moved up by 1.09 eV, which makes the least direct gap 5.34 eV, as in HSE06. That is also its band gap.", "The transition across r²SCAN's least direct gap, at Γ, is weak: its Kane energy 2|p|²/m is 0.46 eV, as a mean over polarisations. The first transition at that point whose mean Kane energy is 1 eV or more lies 0.12 eV higher.", "Some polarisation reaches 1 per μm at 5.47 eV, and at 6.15 eV all of them do, a spread of 0.68 eV. The first polarisation lies along b and the last at 31° from a, 90° apart.", "Up to 12 eV, the mean ε₂, smoothed by 0.1 eV, has peaks of 4.9 at 7.2 eV and 4.6 at 10.0 eV.", "The onsets share the error of HSE06's gap. In our tests on crystals other than halides to which it gave 4 to 6 eV, HSE06 missed 14 measured band gaps by 0.4 eV on average, nearly always too narrow, and 28 edges of absorption by as much, either way."]}, "run_times": {"this_property": ["HSE06 single point with band energies (16 atoms, 24 k-points, bands at 3 k-points): 16 s on 16 vCPUs (Intel Xeon).", "r²SCAN single point with independent-particle optics, 2 runs (16 atoms, 84 k-points): 21 s (1 k-point for the optics, 63 empty bands) and 5.5 min (83 empty bands, k·p interpolation between the k-points) on 4 vCPUs (AMD EPYC).", "Together these used 28 vCPU-minutes."]}}